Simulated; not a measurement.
{"formula": "Ba2Pd5P", "space_group": "I4mm", "property": "electric field gradients and quadrupole couplings", "method": {"name": "r²SCAN", "program": "dft", "known_error": "In our tests on 74 crystals, 83 quadrupole couplings of various elements lay typically 10% from the measured ones, and within 25% four times in five, though small ones can be far off."}, "notes": ["The gradients are for atoms at rest. Vzz is the tensor's principal value of largest size. A coupling is the size of eQVzz/h, for the isotope's tabulated quadrupole moment Q (Stone, IAEA, INDC(NDS)-0833, 2021). A site's number counts its element's sites in the structure's order."], "caution": "Some of these results are doubtful; see the notes after them.", "structure": {"cell": {"a": 5.919, "c": 10.273}, "sites": [["Ba", "4b", 0, 0.5, 0], ["Pd", "2a", 0, 0, 0.0629], ["Pd", "8c", 0.2368, 0.2368, 0.2515], ["P", "2a", 0, 0, 0.8278]], "relaxed_in": "r²SCAN", "starting_structure": "a calculated one from the Open Quantum Materials Database"}, "values": {"sites": {"Ba": {"Vzz_1e21_V_per_m2": 15.5, "asymmetry": 0.41, "Vzz_axis": "at right angles to c", "isotope": "137Ba", "quadrupole_coupling_size_MHz": 88.2, "highest_NQR_line_MHz": 45.4}, "Pd1": {"Vzz_1e21_V_per_m2": null}, "Pd2": {"Vzz_1e21_V_per_m2": null}, "P": {"Vzz_1e21_V_per_m2": -0.25, "asymmetry": 0.0}}}, "ground_state": {"method": "r²SCAN", "program": "dft", "energy_above_hull_meV_per_atom": 59, "magnetic_order": "none"}, "notes_on_the_results": {"notes": ["In 10²¹ V/m², Vzz comes out as −19.9 (asymmetry 0.00) at Pd1 and −9.55 (asymmetry 0.76) at Pd2. That isn't given as a value, since it's what is left of large parts that cancel, on which our codes have disagreed.", "At P, a coarser mesh of k-points may change the gradient by up to a quarter, or by 0.04 × 10²¹ V/m² where it is small."]}, "run_times": {"this_property": ["r²SCAN single point with electric field gradients (8 atoms, 2,304 k-points): 21 s on 16 vCPUs (AMD EPYC).", "r²SCAN single point with electric field gradients (8 atoms, 1,024 k-points): 33 s on 4 vCPUs (AMD EPYC).", "Together these used 7.8 vCPU-minutes."]}}